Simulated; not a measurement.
{"formula": "BaCaGa", "space_group": "C2/m", "property": "orbital make-up of the electronic states", "method": {"name": "r²SCAN, with Löwdin's projections of the states", "program": "our DFT code", "known_error": "In our tests on 61 crystals, our DFT code and VASP agreed within 0.05 eV on a centre and 1 point on a share nine times in ten, but another choice of orbitals often changes a share by 10 to 60% of itself, and typically moves a centre by 0.1 eV, or by 0.3 for an early metal's d and 0.7 for a metal's p."}, "notes": ["Our DFT code projects the states on free atoms' orbitals, made orthogonal by Löwdin's method, and our own script averages over energy, so counts and shares are approximate.", "A shell's centre is the mean energy of the middle 80% of its filled states, over all its element's atoms, and its marks are the means around their 10% and 90% points. Its count includes its share of the bonds, so a formally empty shell has one too.", "Energies are from the Fermi level, and states are counted down to −17 eV. A shell may have gaps between its marks, so its centre is a mean and needn't be a level. Weight in a distant band can pull a mark far out, and the centre too.", "Densities of states are of both spins, and are converged to about 5%, except beside narrow peaks and in dips. Those at the Fermi level are averaged over about 0.1 eV, so beside a steep edge they take in its tail.", "The rest of the states lies in shells that aren't named, such as most elements' outer s, or in no orbital, as between the atoms. Most metals' empty p shells aren't projected on, so their neighbours' counts and shares take in part of that weight.", "The empty d shells of Ba and Ca are projected on for the shares, and not for the counts.", "The d shells of Ba and Ca are wide enough to take in part of the neighbours' states, so their weight at the Fermi level can be too high.", "These states are calculated without spin–orbit coupling, which would split Ba 5p."], "values": {"filled_shells": {"Ba 5p": {"electrons_per_atom": 6.0, "centre_eV": -14.34, "lower_mark_eV": -14.9, "upper_mark_eV": -14.0}, "Ga 4s": {"electrons_per_atom": 1.6, "centre_eV": -5.7, "lower_mark_eV": -7.0, "upper_mark_eV": -3.1}, "Ga 4p": {"electrons_per_atom": 3.0, "centre_eV": -1.24, "lower_mark_eV": -3.8, "upper_mark_eV": -0.3}}, "states_at_the_fermi_level_per_eV_per_atom": 0.54, "mean_states_per_eV_per_atom_in_ranges_from_the_fermi_level": {"−1.5 to 0 eV": 0.82, "−0.3 to 0 eV": 0.73, "0 to 0.3 eV": 0.57, "0 to 1.5 eV": 0.85}, "shares_at_the_fermi_level_percent": {"Ba 5d": 33, "Ga 4p": 31, "Ca 3d": 20, "Ga 4s": 2, "the rest": 14}, "states_at_the_fermi_level_per_eV_per_atom_of_its_element": {"Ba 5d": 0.54, "Ca 3d": 0.32, "Ga 4s": 0.034, "Ga 4p": 0.5}}, "structure": {"cell": {"a": 14.949, "b": 3.92, "c": 7.705, "beta": 105.55}, "sites": [["Ba", "4i", 0.1229, 0, 0.0648], ["Ca", "4i", 0.1332, 0, 0.5633], ["Ga", "4i", 0.4958, 0, 0.3042]], "relaxed_in": "r²SCAN", "starting_structure": "a calculated one from the Alexandria database"}, "ground_state": {"method": "r²SCAN", "program": "our DFT code", "energy_above_hull_meV_per_atom": null, "magnetic_order": "antiferromagnetic"}, "notes_on_the_results": {"notes": ["Within 1.5 eV of the Fermi level the density of states, per eV and atom and averaged over about 0.1 eV, is highest (1.35) at the upper end of that range. Within 1.5 eV of the Fermi level it is lowest (0.52) at +0.10 eV.", "The remaining notes are on the crystal's structure and ground state.", "The spin density's absolute value adds up to 0.55 μB per formula unit, and the moments within atomic spheres, without their signs, to 0.10. Before it's relaxed, this state lies 1.9 meV per atom below the one without spin, and 1.8 on a finer k-mesh. Another pattern of the spins is too close in energy to rank, so the pattern is in doubt, and with it the bands near the Fermi level. DFT often gives a metal weak moments that the real one lacks, so this one's may not be real.", "The energy above the hull has no value, since the competing phases weren't searched for spins that no one atom holds, which could lower them too."]}, "run_times": {"this_property": ["Our DFT code, r²SCAN single point with density of states, 4 runs (12 atoms, 135 k-points, 765-point k-mesh for the density of states, spin-polarised): 5.4 to 7.6 min each on 16 vCPUs (Intel Xeon), summing to 25 min.", "Of these, the runs added for the analysis of the shells (methods run: r²SCAN) used 2.9 vCPU-hours.", "Of these, the runs added for the analysis of the Fermi level (methods run: r²SCAN) used 3.8 vCPU-hours.", "A calculation may also rest on runs that weren't added for it."]}}